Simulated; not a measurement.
{"formula": "C10H15As5Cu2FeI2", "space_group": "P-1", "property": "orbital make-up of the electronic states", "method": {"name": "r²SCAN+rVV10, with Löwdin's projections of the states", "program": "our DFT code", "known_error": "In our tests on 61 crystals, our DFT code and VASP agreed within 0.05 eV on a centre and 1 point on a share nine times in ten, but another choice of orbitals often changes a share by 10 to 60% of itself, and typically moves a centre by 0.1 eV, or by 0.3 for an early metal's d and 0.7 for a metal's p."}, "notes": ["Our DFT code projects the states on free atoms' orbitals, made orthogonal by Löwdin's method, and our own script averages over energy, so counts and shares are approximate.", "A shell's centre is the mean energy of the middle 80% of its filled states, over all its element's atoms, and its marks are the means around their 10% and 90% points. Its count includes its share of the bonds, so a formally empty shell has one too.", "Energies are from the valence-band top, and states are counted down to −12 eV, or −17 for C 2p, As 4s, As 4p and I 5p. A shell may have gaps between its marks, so its centre is a mean and needn't be a level. Weight in a distant band can pull a mark far out, and the centre too.", "The shares of the highest filled and the lowest empty state are means over any states that are degenerate with them. Those within 0.3 eV can differ, since a flatter band nearby can outweigh that state.", "The rest of the states lies in shells that aren't named, such as most elements' outer s, or in no orbital, as between the atoms. Most metals' empty p shells aren't projected on, so their neighbours' counts and shares take in part of that weight.", "These states are calculated without spin–orbit coupling, which would split I 5p.", "The remaining notes are on the crystal's structure and ground state.", "r²SCAN binds monovalent Cu in halides too weakly against divalent Cu and the metal, by 0.3 to 0.5 eV for each Cu atom in our tests against measurement. So it makes the real CuCl, CuBr and CuI unstable, and halides with less Cu too stable.", "r²SCAN+rVV10 puts Cu's and Ag's filled d levels too high, so such a compound's gap is typically 0.6 to 1.1 eV too narrow, and can close."], "structure": {"cell": {"a": 8.311, "b": 10.793, "c": 11.477, "alpha": 71.62, "beta": 82.79, "gamma": 78.48}, "sites": [["Fe", "2i", 0.2309, 0.282, 0.2888], ["Cu", "2i", 0.1212, 0.0454, 0.1037], ["Cu", "2i", 0.4397, 0.9335, 0.8955], ["C", "2i", 0.0458, 0.7105, 0.4855], ["C", "2i", 0.0419, 0.439, 0.2985], ["C", "2i", 0.076, 0.3543, 0.4199], ["C", "2i", 0.1193, 0.5257, 0.7572], ["C", "2i", 0.1881, 0.4894, 0.2411], ["C", "2i", 0.203, 0.5859, 0.1166], ["C", "2i", 0.2448, 0.3514, 0.4369], ["C", "2i", 0.313, 0.4356, 0.3269], ["C", "2i", 0.3335, 0.2806, 0.5504], ["C", "2i", 0.4814, 0.4679, 0.3092], ["As", "2i", 0.0568, 0.1158, 0.2894], ["As", "2i", 0.1343, 0.2697, 0.0966], ["As", "2i", 0.2847, 0.0478, 0.4101], ["As", "2i", 0.413, 0.2854, 0.1001], ["As", "2i", 0.4885, 0.8648, 0.7082], ["H", "2i", 0.0121, 0.1974, 0.5781], ["H", "2i", 0.104, 0.6445, 0.4308], ["H", "2i", 0.1041, 0.4922, 0.8575], ["H", "2i", 0.1427, 0.7335, 0.5273], ["H", "2i", 0.14, 0.5629, 0.05], ["H", "2i", 0.1467, 0.6859, 0.119], ["H", "2i", 0.1975, 0.4446, 0.7286], ["H", "2i", 0.1842, 0.6099, 0.7303], ["H", "2i", 0.2834, 0.1925, 0.6048], ["H", "2i", 0.3311, 0.5881, 0.0825], ["H", "2i", 0.3236, 0.3449, 0.6089], ["H", "2i", 0.433, 0.6134, 0.6358], ["H", "2i", 0.4643, 0.2496, 0.5293], ["H", "2i", 0.4714, 0.5104, 0.7869], ["H", "2i", 0.4804, 0.5559, 0.3376], ["I", "2i", 0.1354, 0.0842, 0.8585], ["I", "2i", 0.3969, 0.8629, 0.1426]], "relaxed_in": "r²SCAN+rVV10", "starting_structure": "a measured one from the Crystallography Open Database"}, "values": {"filled_shells": {"Fe 3d": {"electrons_per_atom": 6.9, "centre_eV": -1.24, "lower_mark_eV": -3.8, "upper_mark_eV": -0.2}, "Cu 3d": {"electrons_per_atom": 9.7, "centre_eV": -1.92, "lower_mark_eV": -3.2, "upper_mark_eV": -0.7}, "C 2p": {"electrons_per_atom": 3.2, "centre_eV": null, "lower_mark_eV": null, "upper_mark_eV": -3.0}, "As 4s": {"electrons_per_atom": 1.7, "centre_eV": -10.19, "lower_mark_eV": -13.8, "upper_mark_eV": -4.1}, "As 4p": {"electrons_per_atom": 3.3, "centre_eV": null, "lower_mark_eV": null, "upper_mark_eV": -0.7}, "H 1s": {"electrons_per_atom": 0.7, "centre_eV": -5.83, "lower_mark_eV": -9.8, "upper_mark_eV": -3.6}, "I 5p": {"electrons_per_atom": 5.5, "centre_eV": -2.5, "lower_mark_eV": -4.3, "upper_mark_eV": -0.5}}, "shares_within_0.3_eV_of_the_valence_band_top_percent": {"Fe 3d": 40, "I 5p": 20, "As 4p": 18, "Cu 3d": 16, "C 2p": 2, "As 4s": 1, "the rest": 2}, "shares_within_0.3_eV_of_the_conduction_band_bottom_percent": {"As 4p": 55, "Fe 3d": 20, "C 2p": 7, "Cu 3d": 6, "I 5p": 3, "As 4s": 1, "H 1s": 1, "the rest": 6}, "shares_of_the_highest_filled_state_percent": {"Fe 3d": 45, "As 4p": 20, "I 5p": 16, "Cu 3d": 13, "C 2p": 2, "As 4s": 1, "the rest": 2}, "shares_of_the_lowest_empty_state_percent": {"As 4p": 56, "Fe 3d": 20, "Cu 3d": 7, "C 2p": 6, "I 5p": 2, "H 1s": 1, "As 4s": 1, "the rest": 7}}, "ground_state": {"method": "r²SCAN+rVV10", "program": "our DFT code", "energy_above_hull_meV_per_atom": 80, "magnetic_order": "none"}, "notes_on_the_results": {"notes": ["Part of C 2p lies far down, among the s bands, which pull its lower mark down to −11.3 eV, and can pull its centre too, which comes out at −6.06 eV, so neither is given as a value.", "Part of As 4p lies far down, among the s bands, which pull its lower mark down to −8.0 eV, and can pull its centre too, which comes out at −2.84 eV, so neither is given as a value."]}, "run_times": {"this_property": ["Our DFT code, r²SCAN+rVV10 single point with density of states (70 atoms, 3×3×3 k-mesh, 210-point k-mesh for the density of states): 8.1 min on 16 vCPUs (AMD EPYC)."]}}